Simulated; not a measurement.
{"formula": "CsAcGeS4", "space_group": "P2_1/m", "property": "band gap", "method": {"name": "HSE06, without phonons or spin–orbit coupling, but for the values that name the coupling", "program": "dft", "known_error": "In our tests on 150 semiconductors to which it gave 1 to 4 eV, HSE06 missed the measured gap by 0.3 eV on average, and was up to about 1 eV too narrow in ionic ones."}, "notes": ["The change that spin–orbit coupling makes to the gap is from HSE06 made self-consistent with it.", "Coordinates of k are in the reciprocal axes of the conventional cell."], "structure": {"cell": {"a": 6.736, "b": 6.817, "c": 9.495, "beta": 108.73}, "sites": [["Cs", "2e", 0.2213, 0.25, 0.4331], ["Ac", "2e", 0.2642, 0.25, 0.9515], ["Ge", "2e", 0.6985, 0.25, 0.8153], ["S", "2e", 0.8862, 0.25, 0.0569], ["S", "2e", 0.8949, 0.25, 0.6717], ["S", "4f", 0.4858, 0.5055, 0.7807]], "relaxed_in": "r²SCAN+rVV10", "starting_structure": "a calculated one from the Alexandria database"}, "values": {"band_gap_eV": 3.52, "gap_type": "indirect", "valence_top_at": "Γ", "conduction_bottom_at": "zone-boundary point k = (0.5, 0, 0)", "least_direct_gap_eV": 3.65, "least_direct_gap_at": "zone-boundary point k = (0.5, 0, 0)", "band_gap_with_spin_orbit_eV": 3.5, "least_direct_gap_with_spin_orbit_eV": 3.64}, "ground_state": {"method": "r²SCAN+rVV10", "program": "dft", "energy_above_hull_meV_per_atom": 0, "band_gap_eV": 2.89, "band_gap_with_spin_orbit_eV": 2.88, "magnetic_order": "none"}, "run_times": {"this_property": ["HSE06 single point with band energies (14 atoms, 24 k-points, bands at 3 k-points): 24 s on 32 vCPUs (Intel Xeon).", "HSE06 single point with band energies (14 atoms, 12 k-points, bands at 1 k-point): 20 s on 16 vCPUs (Intel Xeon).", "HSE06+SOC single point with band energies (14 atoms, 12 k-points, bands at 1 k-point): 6.3 min on 32 vCPUs (Intel Xeon).", "Together these used 3.7 vCPU-hours."]}}